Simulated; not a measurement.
{"formula": "Mo3Si", "space_group": "Pm-3n", "property": "relaxed structure and ground state", "method": {"name": "rVV10", "program": "VASP 6.6.1", "in_general": "The crystal is relaxed with density functional theory in VASP, a plane-wave PAW code, using rVV10, a nonlocal van der Waals functional, with spin. DFT starts from a learned potential's guess (PET-MAD or PET-OMat) where that lies near the starting structure, and from the starting structure too where the guess goes far. A few collinear magnetic orders are tried wherever a moment survives, and the relaxation keeps the starting symmetry unless such an order lowers it. All this is at 0 K, for perfectly ordered crystals, without zero-point energy, spin–orbit coupling or a Hubbard U. VASP gives the energies, forces and stresses, and our own optimiser moves the atoms and the cell, with the stress corrected for the finite cutoff."}, "values": {"volume_Å3_per_atom": 15.07, "density_g_per_cm3": 8.7, "formation_energy_eV_per_atom": -0.24, "band_gap_eV": 0.0, "magnetic_order": "none"}, "structure": {"cell": {"a": 4.94}, "sites": [["Mo", "6c", 0.25, 0, 0.5], ["Si", "2a", 0, 0, 0]], "relaxed_in": "rVV10", "starting_structure": "a measured one from the Crystallography Open Database", "before_relaxation": {"space_group": "Pm-3n", "cell": {"a": 4.889}, "sites": [["Mo", "6c", 0.25, 0, 0.5], ["Si", "2a", 0, 0, 0]]}}, "measured": ["Measured at an unlisted temperature: a = 4.889 Å (Dopovidi Akademii Nauk Ukrains'koi RSR, Seriya A: Fiziko-Tekhnichni ta Matematichni Nauki, page 553, 1970; COD 1539541). The relaxed volume is 3.2% larger."], "notes_on_the_results": {"notes": ["Relaxed Mo₃Si: space group Pm-3n, 8 atoms in the primitive cell, 15.07 Å³ per atom, 8.70 g/cm³", "Neighbours: Mo has 10 Mo (2 at 2.47 and 8 at 3.03 Å) and 4 Si at 2.76 Å. Si has 12 Mo at 2.76 Å [icosahedron].", "Formation energy: −0.240 eV per atom, from bcc Mo (space group Im-3m) and Si (space group Fd-3m).", "Magnetism: no moments. No lower state came from starting with parallel spins.", "Band gap (rVV10): none, so it is a metal. The density of states at the Fermi level, averaged over about 0.1 eV, is 0.51 per eV per atom."]}, "run_times": {"this_calculation": ["VASP, rVV10 single point, 4 runs (8 atoms): from 26 s (256 k-points, light settings) to 49 s (256 k-points, spin-polarised, light settings) on 16 vCPUs, summing to 2.6 min.", "The learned potential PET-OMat, finite-difference Hessian to precondition DFT's relaxation (8 atoms): 8 s on 4 vCPUs (AMD EPYC).", "VASP, rVV10 relaxation (8 atoms, 256 k-points, 3 steps): 80 s on 16 vCPUs (Intel Xeon).", "VASP, rVV10 single point with band energies (8 atoms, 500 k-points, bands at 44 k-points): 69 s on 16 vCPUs (AMD EPYC).", "Together these used 82 vCPU-minutes."]}}